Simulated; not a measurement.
{"subject": "A step of wet etching: the Si–C bond of Si(OH)₃–C₆H₅, attacked in water by HF₂⁻, with 3 further water molecules", "context": "The cluster is a free molecule that stands for one site of a low-k film, as made or after a plasma, with no lattice to hold it. The etchant is met in buffered and dilute HF. Clusters and etchants are crossed systematically, so this needn't be a workable etch, and one step's rate isn't a film's etch rate.", "cluster_smiles": "O[Si:1](O)(O)[c:2]1ccccc1", "etchant_smiles": "[F-:3].F", "numbered_atoms": "1 is the centre, 2 leaves it, and 3 or an atom like it attacks. Protons on N, O, S and halogens are free to move, so the names are of the starting forms.", "total_charge": -1, "method": {"search": "A learned potential (OrbMol-v2), with a correction for the solvent that we fitted to DFT, searched at random for the complexes, intermediates and saddles, with protons passing directly or by way of the other molecules. It kept only paths on which the named etchant breaks the named bond, though a water may bind the centre too, and which leave the cluster's other bonds whole. So an attack by another of the molecules, on another bond or on a capping group may be faster. Most of that search ran on a quicker network that we taught to copy the potential, which then refined the lowest. All structures are closed shells, so no path by way of radicals, or of the solid's own electrons and holes, was searched.", "structures_and_vibrations": "B3LYP-D4 in PySCF, in a C-PCM continuum of water with SMD's radii (but at least 2 Å for metals), then converged the lowest candidates, followed each saddle downhill to both its ends by relaxations in short steps, and gave the vibrations, by differences of its forces. Its basis is def2-SVP on H to F, and def2-TZVP on heavier atoms without the main groups' f functions, with diffuse functions on N, chalcogens and halogens. Every structure, vibration and energy here is from DFT or beyond. ", "energies": "Final energies are single points by PySCF, in the def2-TZVPD basis with density fitting, in SMD's continuum of water at 25 °C, with SMD18's radii for Br and I and at least 2 Å for each metal. Elements past Kr have def2's scalar-relativistic core potentials, and there is no other relativity, no spin–orbit coupling and no counterpoise correction. The second continuum is C-PCM, with 1.2 times the van der Waals radii (1.32 Å for H, and at least 2.4 Å for metals) and no surface tensions. The values in a vacuum are on the same structures. There most ions with two or more negative charges don't bind their last electrons, which only the basis holds in. CCSD(T) is a composite estimate of its basis limit in a vacuum, with ωB97M-V's solvation energy added: Hartree–Fock in quadruple zeta, MP2's correlation extrapolated from triple and quadruple zeta (both by PySCF), and Psi4's DLPNO-CCSD(T) less its local MP2 in triple zeta, with its normal cut-offs, but for a tight one on pairs and looser ones on triples. The bases are jun-cc-pV(n+d)Z for H, B to F and Al to Cl, cc-pwCVnZ for the d block, and aug-cc-pwCVnZ less its highest diffuse shell for the heavier p block, with core potentials from Cu on. The d block's outer cores and the heavier p block's d shells are correlated, and other cores are frozen. On 14 small reactions of ours, the local approximation was 0.014 eV (0.6% of their mean size) from canonical CCSD(T) on average, and at most 0.04 eV (3%), and bound every complex a little too weakly.", "charges_and_bond_orders": "Charges, Wiberg's bond orders (both in intrinsic atomic orbitals) and frontier levels are ωB97M-V's in SMD. Atoms are numbered by their lines in that point's own structure, and angles are in degrees.", "free_energies": "A free energy adds to each method's energy the zero-point and thermal terms of a rigid rotor and harmonic oscillator, with Grimme's free-rotor entropy for soft modes, at 1 mol/L. Each state is the lowest arrangement that was found for it, with no symmetry number or entropy of conformers, so values are for one bond. Changes of conformer and of hydrogen bonds, the moves of protons away from an intermediate's centre or within the reactants' and products' complexes, and a metal's uptake of water are all taken to be fast.", "barriers_and_rates": "The barrier is the largest rise in free energy along the path, from the separate reactants, their complex, or any intermediate that is reached before that rise's top. B3LYP-D4, with estimated thermal terms, judges which minima off the path are so reached. But where such a minimum seemed deep enough to raise the barrier, and its way in lay within about 30 kJ/mol of that top, ωB97M-V at 25 °C settles it for all methods. Every method's barrier is along the path that is lowest by ωB97M-V, which needn't be its own lowest. Rates are Eyring's, with no tunnelling or recrossing. The continuum is that of pure water at 25 °C at every temperature, which is a rough stand-in for a hot or concentrated bath, and its own entropy is counted in the energy. Bringing molecules together costs a gas's entropy here, so a barrier from the separate reactants probably grows too fast with temperature, by roughly 15 kJ/mol in 100 K, and these rates give no reliable activation energy."}, "known_errors": "These calculations missed their check against measurements, in every method. On 31 measured rates of molecules in water, ωB97M-V's barriers are 13 kJ/mol (17%) off on average, which is over a hundredfold in rate. It orders 49 of 53 clearly different pairs of molecules' rates rightly, but its differences are about as far off as the measured ones are large. Against 19 etch rates of Si, Ge and their compounds, each taken as one site's barrier, it's 27 kJ/mol (30%) off, and orders only 16 of 21 clear pairs rightly, so it doesn't predict selectivities. Its 22 activation energies are 30 kJ/mol (51%) too low on average. No molecule tested an oxidation, fluoride's attack on Si, or any bond of Si or Ge but Si–O, and nothing tested HfO₂, ZrO₂, a low-k film or any III–V compound but AlN. In our own tests, three new searches in place of the one, with an earlier and less thorough way of following them up, moved 102 barriers by 4 kJ/mol (6%) on average, 13 of them by over 10, and by at most 26. Converging and vibrating the structures again in a triple-zeta basis on every atom moved 21 smaller cases' barriers by 1.2 kJ/mol (1.4%) on average, and by at most 4. The forces leave out the grid's response. Adding it, on a finer grid, moved 34 structures' free energies by 0.3 kJ/mol on average (0.4% of a typical barrier), and by at most 3.", "separate_reactants": {"about": "The zero of every level is the cluster alone at 1 mol/L, and the etchant together with its waters at 1 mol/L, each in the continuum. The etchant's waters are arranged as in a further search, for forms with fewer hydrogen bonds, whose softer vibrations lower the free energy. ", "cluster": {"centre": "Si2", "centre's_charge": 1.85, "centre's_neighbours": [{"atoms": "Si2–C5", "group": "C(C)(C), which leaves", "length_ang": 1.85, "bond_order": 0.75, "charge": -0.47}, {"atoms": "Si2–O1", "group": "OH", "length_ang": 1.647, "bond_order": 0.75, "charge": -0.91, "hydrogen_bonds_accepted": 0, "angle_from_the_leaving_atom": 113}, {"atoms": "Si2–O3", "group": "OH", "length_ang": 1.644, "bond_order": 0.76, "charge": -0.91, "hydrogen_bonds_accepted": 0, "angle_from_the_leaving_atom": 106}, {"atoms": "Si2–O4", "group": "OH", "length_ang": 1.646, "bond_order": 0.75, "charge": -0.91, "hydrogen_bonds_accepted": 0, "angle_from_the_leaving_atom": 113}], "highest_filled_eV": -9.452, "lowest_empty_eV": 0.695, "imaginary_modes_counted_as_real_per_cm": ["17i"]}, "etchant_with_its_waters": {"molecules": "HF₂⁻ + 3 H₂O", "highest_filled_eV": -11.33, "imaginary_modes_counted_as_real_per_cm": ["52i"]}}, "mechanism": "associative: the centre takes a new group, and the bond breaks afterwards", "lowest_path_found": [{"point": "the reactants' complex", "molecules": "SiC₆H₈O₃ + HF₂⁻ + 3 H₂O", "free_energy_at_25_C_kJ_per_mol": {"ωB97M-V": 15.5, "PBE0-D3(BJ)": 10.7, "r²SCAN-D4": 4.6, "LC-ωPBE-D3(BJ)": 21.4, "ωB97M-V in C-PCM": 9.2}, "energy_without_thermal_terms_by_ωB97M-V_kJ_per_mol": -60.4, "centre": "Si2", "centre's_charge": 1.81, "centre's_neighbours": [{"atoms": "Si2–C5", "group": "C(C)(C), which leaves", "length_ang": 1.853, "bond_order": 0.77, "charge": -0.44}, {"atoms": "Si2–O1", "group": "OH", "length_ang": 1.637, "bond_order": 0.78, "charge": -0.95, "hydrogen_bonds_accepted": 0, "angle_from_the_leaving_atom": 108}, {"atoms": "Si2–O3", "group": "OH", "length_ang": 1.65, "bond_order": 0.75, "charge": -0.94, "hydrogen_bonds_accepted": 0, "angle_from_the_leaving_atom": 108}, {"atoms": "Si2–O4", "group": "OH", "length_ang": 1.65, "bond_order": 0.75, "charge": -0.94, "hydrogen_bonds_accepted": 0, "angle_from_the_leaving_atom": 109}]}, {"point": "saddle 1", "what": "Between the two ends of its descents, Si2–F11 forms.", "unstable_mode_per_cm": "168i", "that_mode_mostly_changes": ["Si2–F11"], "free_energy_at_25_C_kJ_per_mol": {"ωB97M-V": 63.4, "PBE0-D3(BJ)": 66.1, "r²SCAN-D4": 59.9, "LC-ωPBE-D3(BJ)": 68.7, "ωB97M-V in C-PCM": 58.5}, "energy_without_thermal_terms_by_ωB97M-V_kJ_per_mol": -10.6, "centre": "Si2", "centre's_charge": 1.81, "centre's_neighbours": [{"atoms": "Si2–C5", "group": "C(C)(C), which leaves", "length_ang": 1.855, "bond_order": 0.74, "charge": -0.43}, {"atoms": "Si2–O1", "group": "OH", "length_ang": 1.667, "bond_order": 0.71, "charge": -0.88, "hydrogen_bonds_accepted": 1, "angle_from_the_leaving_atom": 117}, {"atoms": "Si2–O3", "group": "OH", "length_ang": 1.69, "bond_order": 0.65, "charge": -0.86, "hydrogen_bonds_accepted": 1, "angle_from_the_leaving_atom": 101}, {"atoms": "Si2–O4", "group": "OH", "length_ang": 1.656, "bond_order": 0.74, "charge": -0.92, "hydrogen_bonds_accepted": 0, "angle_from_the_leaving_atom": 118}, {"atoms": "Si2–F11", "group": "F", "length_ang": 2.272, "bond_order": 0.19, "charge": -0.72, "hydrogen_bonds_accepted": 1, "angle_from_the_leaving_atom": 84}]}, {"point": "intermediate 1", "what": "an adduct", "molecules": "SiC₆H₈O₃F⁻ + HF + 3 H₂O", "free_energy_at_25_C_kJ_per_mol": {"ωB97M-V": 42.9, "PBE0-D3(BJ)": 45.1, "r²SCAN-D4": 34.8, "LC-ωPBE-D3(BJ)": 49.0, "ωB97M-V in C-PCM": 39.9}, "energy_without_thermal_terms_by_ωB97M-V_kJ_per_mol": -35.7, "centre": "Si2", "centre's_charge": 1.8, "centre's_neighbours": [{"atoms": "Si2–C5", "group": "C(C)(C), which leaves", "length_ang": 1.876, "bond_order": 0.72, "charge": -0.42}, {"atoms": "Si2–O1", "group": "OH", "length_ang": 1.676, "bond_order": 0.72, "charge": -0.91, "hydrogen_bonds_accepted": 0, "angle_from_the_leaving_atom": 121}, {"atoms": "Si2–O3", "group": "OH", "length_ang": 1.692, "bond_order": 0.68, "charge": -0.88, "hydrogen_bonds_accepted": 1, "angle_from_the_leaving_atom": 118}, {"atoms": "Si2–O4", "group": "OH", "length_ang": 1.838, "bond_order": 0.47, "charge": -0.81, "hydrogen_bonds_accepted": 1, "angle_from_the_leaving_atom": 93}, {"atoms": "Si2–F11", "group": "F", "length_ang": 1.754, "bond_order": 0.45, "charge": -0.63, "hydrogen_bonds_accepted": 1, "angle_from_the_leaving_atom": 92}], "imaginary_modes_counted_as_real_per_cm": ["14i"]}, {"point": "saddle 2", "what": "Between the two ends of its descents, Si2–C5 breaks and H24 moves from F12 to C5.", "unstable_mode_per_cm": "740i", "that_mode_mostly_changes": ["F12–H24", "C5–H24"], "free_energy_at_25_C_kJ_per_mol": {"ωB97M-V": 126.0, "PBE0-D3(BJ)": 129.3, "r²SCAN-D4": 107.5, "LC-ωPBE-D3(BJ)": 137.0, "ωB97M-V in C-PCM": 131.5}, "energy_without_thermal_terms_by_ωB97M-V_kJ_per_mol": 57.4, "centre": "Si2", "centre's_charge": 1.86, "centre's_neighbours": [{"atoms": "Si2–C5", "group": "C(C)(C), which leaves", "length_ang": 2.159, "bond_order": 0.39, "charge": -0.47}, {"atoms": "Si2–O1", "group": "OH", "length_ang": 1.678, "bond_order": 0.7, "charge": -0.91, "hydrogen_bonds_accepted": 0, "angle_from_the_leaving_atom": 88}, {"atoms": "Si2–O3", "group": "OH", "length_ang": 1.677, "bond_order": 0.7, "charge": -0.92, "hydrogen_bonds_accepted": 0, "angle_from_the_leaving_atom": 88}, {"atoms": "Si2–O4", "group": "OH", "length_ang": 1.662, "bond_order": 0.72, "charge": -0.94, "hydrogen_bonds_accepted": 0, "angle_from_the_leaving_atom": 90}, {"atoms": "Si2–F11", "group": "F", "length_ang": 1.719, "bond_order": 0.5, "charge": -0.66, "hydrogen_bonds_accepted": 0, "angle_from_the_leaving_atom": 177}], "other_changing_bonds": [{"atoms": "C5–H24", "length_ang": 1.394, "bond_order": 0.37}, {"atoms": "F12–H24", "length_ang": 1.171, "bond_order": 0.39}]}, {"point": "the products' complex", "molecules": "C₆H₆ + SiH₃O₃F + F⁻ + 3 H₂O", "free_energy_at_25_C_kJ_per_mol": {"ωB97M-V": -86.9, "PBE0-D3(BJ)": -82.7, "r²SCAN-D4": -99.1, "LC-ωPBE-D3(BJ)": -77.5, "ωB97M-V in C-PCM": -88.9}, "energy_without_thermal_terms_by_ωB97M-V_kJ_per_mol": -163.0, "centre": "Si2", "centre's_charge": 1.98, "centre's_neighbours": [{"atoms": "Si2–C5", "group": "CH(C)(C), which leaves", "length_ang": 3.817, "bond_order": 0, "charge": -0.18}, {"atoms": "Si2–O1", "group": "OH", "length_ang": 1.616, "bond_order": 0.8, "charge": -0.95, "hydrogen_bonds_accepted": 0}, {"atoms": "Si2–O3", "group": "OH", "length_ang": 1.61, "bond_order": 0.81, "charge": -0.96, "hydrogen_bonds_accepted": 0}, {"atoms": "Si2–O4", "group": "OH", "length_ang": 1.634, "bond_order": 0.75, "charge": -0.91, "hydrogen_bonds_accepted": 0}, {"atoms": "Si2–F11", "group": "F", "length_ang": 1.62, "bond_order": 0.6, "charge": -0.6, "hydrogen_bonds_accepted": 0}], "imaginary_modes_counted_as_real_per_cm": ["9i"]}], "barrier": {"at_25_C_kJ_per_mol": {"ωB97M-V": 126.0, "PBE0-D3(BJ)": 129.3, "r²SCAN-D4": 107.5, "LC-ωPBE-D3(BJ)": 137.0, "ωB97M-V in C-PCM": 131.5}, "range_over_the_methods_kJ_per_mol": 29.5, "that_range_as_percent_of_ωB97M-V's_barrier": 23, "by_ωB97M-V_it_runs": "from the separate reactants to saddle 2", "its_parts_by_ωB97M-V_kJ_per_mol": {"energy_in_a_vacuum": 28.2, "the_continuum": 29.1, "zero_point_energy": 4.4, "thermal_enthalpy": -4.3, "minus_T_times_entropy": 68.4}, "the_same_rise_by_the_structures'_B3LYP-D4_kJ_per_mol": 151.3}, "rates": [{"celsius": 25, "barrier_by_ωB97M-V_kJ_per_mol": 126.0, "log10_of_the_rate_per_second_with_1_mol_per_L_of_etchant": {"ωB97M-V": -9.3, "PBE0-D3(BJ)": -9.9, "r²SCAN-D4": -6.0, "LC-ωPBE-D3(BJ)": -11.2, "ωB97M-V in C-PCM": -10.2}, "log10_of_the_dilute_rate_constant_from_the_separate_reactants_by_ωB97M-V_L_per_mol_s": -9.3}, {"celsius": 80, "barrier_by_ωB97M-V_kJ_per_mol": 138.0, "log10_of_the_rate_per_second_with_1_mol_per_L_of_etchant": {"ωB97M-V": -7.5, "PBE0-D3(BJ)": -8.0, "r²SCAN-D4": -4.8, "LC-ωPBE-D3(BJ)": -9.2, "ωB97M-V in C-PCM": -8.4}}], "net_reaction": {"about": "That bond's reaction with the neutral reagent, between separate molecules in the continuum with no explicit water, each at 1 mol/L but for water, which is pure. Against eight measured equilibria, ωB97M-V's net reactions are 28 kJ/mol (109%) too favourable for the four in which HF replaces a borate's OH, and 6 (47%) off on average for the rest. Against the NBS tables (Wagman et al., J. Phys. Chem. Ref. Data 11, Suppl. 2, 1982), ωB97M-V in SMD hydrates a lone HF 14 kJ/mol (43%) too weakly, and a water 4 kJ/mol (16%) too strongly, which by itself makes the side with HF too high.", "smiles": "F + O[Si](O)(O)c1ccccc1 >> O[Si](O)(O)F + c1ccccc1", "free_energy_at_25_C_kJ_per_mol": {"ωB97M-V": -144.7, "PBE0-D3(BJ)": -136.5, "r²SCAN-D4": -148.8, "LC-ωPBE-D3(BJ)": -138.0, "CCSD(T)": -144.8, "ωB97M-V in C-PCM": -145.5}, "energy_without_thermal_terms_by_ωB97M-V_kJ_per_mol": -137.4}, "other_saddles_or_held_points": {"about": "These are the structures' own B3LYP-D4 energies, with no thermal terms, above the reactants' complex. None is on the paths above.", "list": [{"between": ["the reactants' complex", "an adduct"], "is_a_saddle": true, "energy_kJ_per_mol": 63.5, "changing_bonds_ang": ["Si–F 2.30", "O–H 1.36", "F–H 1.03"]}, {"between": ["an adduct", "a side reaction's product"], "is_a_saddle": true, "energy_kJ_per_mol": 95.6, "changing_bonds_ang": ["O–Si 2.22"]}, {"between": ["the reactants' complex", "an adduct"], "is_a_saddle": true, "energy_kJ_per_mol": 98.7, "changing_bonds_ang": ["Si–O 2.23", "F–H 1.28", "O–H 1.10"]}, {"between": ["the products' complex", "a side reaction's product"], "is_a_saddle": true, "energy_kJ_per_mol": 119.3, "changing_bonds_ang": ["Si–C 2.94", "Si–F 3.11", "F–H 1.00", "O–H 1.44"]}, {"between": ["the reactants' complex", "an intermediate with the bond whole"], "is_a_saddle": true, "energy_kJ_per_mol": 162.2, "changing_bonds_ang": ["O–H 1.11", "O–H 1.03", "C–H 1.28", "F–H 1.25", "F–H 1.44", "F–H 1.48", "O–H 1.02", "O–H 1.41"]}]}, "starts_in_the_search": 5366, "series": ["Si(OH)₃ bound to an organic group, in which what changes is the group that leaves", "Si(OH)₃–C₆H₅ with each etchant"], "structures_ang": {"the separate cluster": ["O -1.765 0.287 -2.382", "Si -1.561 -0.542 -0.974", "O -2.835 -0.345 0.047", "O -1.460 -2.078 -1.557", "C -0.055 -0.024 -0.033", "C -0.125 0.541 1.256", "C 1.036 0.928 1.933", "C 2.288 0.757 1.332", "C 2.377 0.198 0.052", "C 1.216 -0.189 -0.623", "H -1.804 1.254 -2.338", "H -3.729 -0.534 -0.276", "H -1.303 -2.795 -0.925", "H -1.095 0.679 1.738", "H 0.964 1.365 2.932", "H 3.195 1.060 1.861", "H 3.353 0.062 -0.420", "H 1.304 -0.625 -1.622"], "the reactants' complex": ["O 0.618 0.967 1.080", "Si -0.325 0.093 0.067", "O -0.115 -1.529 0.286", "O -0.027 0.471 -1.511", "C -2.090 0.505 0.452", "C -3.130 -0.183 -0.206", "C -4.471 0.110 0.058", "C -4.798 1.102 0.990", "C -3.781 1.796 1.654", "C -2.441 1.499 1.387", "F 2.015 -0.920 -2.641", "F 1.970 -2.598 -1.092", "O 3.606 -2.026 1.000", "O 3.661 1.094 -1.881", "O 3.263 0.722 0.833", "H 1.612 0.892 0.994", "H 0.625 -1.983 -0.174", "H 0.698 0.008 -1.986", "H -2.893 -0.962 -0.937", "H -5.262 -0.435 -0.462", "H -5.846 1.334 1.198", "H -4.033 2.571 2.383", "H -1.657 2.048 1.914", "H 2.021 -1.780 -1.888", "H 3.184 -2.393 1.792", "H 3.025 -2.300 0.255", "H 3.123 0.345 -2.223", "H 4.567 0.906 -2.170", "H 3.460 0.891 -0.119", "H 3.423 -0.245 0.946"], "saddle 1": ["O -1.838 0.920 -0.278", "Si -0.574 0.287 0.605", "O 0.297 1.709 0.884", "O -0.879 -0.144 2.175", "C 0.676 -0.711 -0.334", "C 0.727 -0.674 -1.740", "C 1.666 -1.433 -2.446", "C 2.574 -2.243 -1.755", "C 2.542 -2.286 -0.357", "C 1.602 -1.524 0.346", "F -1.902 -1.531 0.303", "F 2.516 2.303 0.098", "O -0.962 3.751 2.101", "O -0.869 -3.751 -0.544", "O -3.060 3.279 0.418", "H -2.471 0.207 -0.472", "H -0.140 2.453 1.383", "H -1.438 -0.939 2.188", "H 0.020 -0.052 -2.295", "H 1.688 -1.394 -3.538", "H 3.307 -2.840 -2.306", "H 3.250 -2.916 0.188", "H 1.586 -1.575 1.438", "H 1.599 2.047 0.416", "H -1.788 3.688 1.558", "H -1.237 3.547 3.008", "H 0.088 -3.599 -0.561", "H -1.248 -2.885 -0.221", "H -2.658 2.438 0.091", "H -3.074 3.870 -0.351"], "intermediate 1": ["O -1.249 0.308 1.313", "Si -0.083 0.117 0.125", "O -0.223 0.895 -1.371", "O -1.058 -1.287 -0.551", "C 1.428 -0.959 0.404", "C 2.677 -0.609 -0.145", "C 3.807 -1.410 0.050", "C 3.715 -2.575 0.819", "C 2.487 -2.937 1.383", "C 1.356 -2.141 1.167", "F 0.718 1.535 0.776", "F -3.348 -1.180 -1.120", "O -3.276 3.187 -0.061", "O -0.673 3.937 0.660", "O -2.866 1.363 -2.059", "H -1.944 -0.364 1.317", "H 0.226 1.753 -1.400", "H -0.596 -1.797 -1.232", "H 2.773 0.304 -0.741", "H 4.763 -1.123 -0.397", "H 4.599 -3.199 0.979", "H 2.408 -3.844 1.988", "H 0.402 -2.449 1.604", "H -2.291 -1.233 -0.861", "H -3.181 2.505 -0.775", "H -3.672 2.712 0.684", "H -0.175 3.099 0.733", "H -1.585 3.661 0.414", "H -1.900 1.235 -1.912", "H -3.238 0.496 -1.791"], "saddle 2": ["O -1.602 0.212 2.354", "Si -0.863 -0.858 1.294", "O -1.749 -1.473 0.010", "O 0.754 -1.177 1.506", "C -0.350 0.831 0.053", "C -1.418 1.452 -0.640", "C -1.474 2.834 -0.826", "C -0.448 3.645 -0.324", "C 0.631 3.066 0.355", "C 0.674 1.682 0.535", "F -1.347 -2.166 2.300", "F 0.768 -0.833 -1.502", "O 1.452 1.413 -2.960", "O 1.423 -3.883 1.618", "O 1.032 -3.492 -1.081", "H -1.549 1.142 2.096", "H -2.236 -2.276 0.247", "H 0.966 -2.100 1.768", "H -2.221 0.831 -1.045", "H -2.312 3.285 -1.364", "H -0.486 4.728 -0.468", "H 1.438 3.697 0.738", "H 1.529 1.242 1.055", "H 0.205 -0.213 -0.684", "H 1.232 0.588 -2.477", "H 1.160 2.118 -2.362", "H 0.200 -3.897 -1.369", "H 2.366 -4.055 1.760", "H 1.320 -3.814 0.637", "H 0.906 -2.526 -1.223"], "the products' complex": ["O 0.750 1.541 0.092", "Si 1.498 0.477 1.052", "O 1.460 -1.048 0.536", "O 1.018 0.610 2.608", "C -2.115 -0.632 0.511", "C -1.833 -1.569 1.511", "C -1.902 -1.197 2.859", "C -2.253 0.115 3.205", "C -2.535 1.053 2.202", "C -2.466 0.678 0.856", "F 3.046 0.939 1.172", "F 0.811 -1.664 -1.790", "O -0.118 0.744 -2.261", "O 2.990 -0.991 -3.047", "O 2.064 1.462 -3.848", "H 0.401 1.262 -0.811", "H 1.187 -1.303 -0.414", "H 0.103 0.366 2.827", "H -1.555 -2.591 1.240", "H -1.681 -1.927 3.641", "H -2.307 0.407 4.257", "H -2.806 2.077 2.473", "H -2.679 1.410 0.073", "H -2.054 -0.921 -0.541", "H 0.137 -0.211 -2.156", "H 0.554 1.093 -2.891", "H 2.180 -1.296 -2.550", "H 3.685 -0.913 -2.376", "H 2.479 0.591 -3.621", "H 1.940 1.439 -4.809"]}, "run_times": ["search by a learned potential (OrbMol-v2) plus a model of solvation (30 atoms): 741 s on 32 vCPUs (AMD EPYC).", "convergence of saddles, with the descents to their ends, by B3LYP-D4 in C-PCM water, in PySCF, 11 runs (30 atoms): 109 to 2,007 s each on 8 vCPUs (AMD EPYC, Intel Xeon).", "relaxation of the lowest candidates by B3LYP-D4 in C-PCM water, in PySCF, 3 runs (30 atoms): 472 to 549 s each on 8 vCPUs (AMD EPYC, Intel Xeon).", "vibrations by B3LYP-D4 in C-PCM water, in PySCF, 5 runs (30 atoms): 662 to 822 s each on 32 vCPUs (AMD EPYC, Intel Xeon).", "def2-TZVPD single points in PySCF, in four functionals in SMD water, and in ωB97M-V also in C-PCM and a vacuum, 6 runs (30 atoms): 622 to 987 s each on 8 vCPUs (AMD EPYC, Intel Xeon).", "search by a learned potential (OrbMol-v2) plus a model of solvation, 3 runs (12 to 18 atoms): 26 to 333 s each on 16 vCPUs (AMD EPYC).", "relaxation of the lowest candidates by B3LYP-D4 in C-PCM water, in PySCF, 5 runs (2 to 18 atoms): 12 to 396 s each on 4 vCPUs (AMD EPYC).", "vibrations by B3LYP-D4 in C-PCM water, in PySCF (18 atoms): 297 s on 16 vCPUs (AMD EPYC).", "vibrations by B3LYP-D4 in C-PCM water, in PySCF, 4 runs (2 to 12 atoms): 7 to 189 s each on 4 vCPUs (AMD EPYC).", "search by a learned potential (OrbMol-v2) plus a model of solvation, 2 runs (2 to 8 atoms): 11 to 142 s each on 4 vCPUs (AMD EPYC).", "def2-TZVPD single points in PySCF, in four functionals in SMD water, and in ωB97M-V also in C-PCM and a vacuum, 5 runs (2 to 18 atoms): 11 to 479 s each on 4 vCPUs (AMD EPYC, Intel Xeon)."]}